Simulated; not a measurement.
{"formula": "Pt5SnSi", "space_group": "P4/mmm", "property": "surface energy and work function", "of": {"face": "(0 0 1)", "terminations": ["PtSn, with 2 Pt at 2.08 Å beneath it as cut", "2 Pt, with Si at 1.44 Å beneath it as cut"]}, "method": {"name": "r²SCAN on a slab", "program": "dft", "known_error": "In our r²SCAN tests, work functions were 0.2 eV too low on average and up to 0.7 (37 faces of 16 crystals), and five elements' mean surface energies within 21% of measurement; compounds' are untested."}, "notes": ["The surface stress is rough: in our test on one face of a metal, it went from 0.8 to 1.9 N/m with the mesh and the thickness.", "The cut breaks 25.3 Pt–Pt (2.88 Å) and 25.3 Pt–Sn (2.88 Å) bonds per nm², for the two new faces together.", "The slab's two sides differ, so its energy and stress are their means, and any pair of numbers is in the order of the terminations.", "The slab is bare and stoichiometric. A learned potential (PET-OMat) chose its cut and starting positions, from which r²SCAN relaxed it, with its middle held. A reconstruction may have been missed, and no other thickness was tried.", "The values leave out spin–orbit coupling."], "structure": {"cell": {"a": 3.978, "c": 7.042}, "sites": [["Pt", "1a", 0, 0, 0], ["Pt", "4i", 0, 0.5, 0.2956], ["Sn", "1c", 0.5, 0.5, 0], ["Si", "1b", 0, 0, 0.5]], "relaxed_in": "r²SCAN", "starting_structure": "a calculated one from the Materials Project", "slab": {"atoms": 14, "thickness_A": 14.1, "surface_cell": {"a": 3.98, "b": 3.98, "gamma": 90.0}}}, "values": {"mean_surface_energy_J_per_m2": 1.68, "work_function_eV": [4.72, 5.45], "mean_tensile_surface_stress_averaged_over_directions_N_per_m": 3.6, "outer_atoms_move_out_from_slab_middle_A": [{"Pt": -0.02, "Sn": 0.04}, {"Pt": -0.04}]}, "ground_state": {"method": "r²SCAN", "program": "dft", "energy_above_hull_meV_per_atom": 0, "magnetic_order": "none"}, "notes_on_the_results": {"notes": ["Another cut of this face gives 1.73 J/m²."]}, "run_times": {"this_property": ["The learned potential PET-OMat, first guess at the structure, which DFT may not use (7 atoms): 8 s on 4 vCPUs (Intel Xeon).", "The learned potential PET-OMat, screening and relaxations of candidate slabs, 3 runs (at most 112 atoms): from 35 s (1 face) to 3.0 min (13 faces) on 16 vCPUs, summing to 4.2 min.", "r²SCAN relaxation in a fixed cell, 2 runs (cell with vacuum, 4 steps): 20 s (14 atoms, 100 k-points) and 75 s (35 atoms, 28 k-points) on 4 vCPUs.", "r²SCAN single point, 4 runs: from 16 s (7 atoms, 1,960 k-points) to 1.9 min (35 atoms, 60 k-points, cell with vacuum) on 4 vCPUs, summing to 3.7 min.", "r²SCAN relaxation in a fixed cell, 3 runs (cell with vacuum): from 62 s (28 atoms, 50 k-points, 6 steps) to 2.1 min (56 atoms, 30 k-points, 6 steps) on 16 vCPUs (Intel Xeon), summing to 4.2 min.", "r²SCAN single point, 5 runs: from 26 s (14 atoms, 952 k-points) to 2.4 min (56 atoms, 56 k-points, cell with vacuum) on 16 vCPUs (Intel Xeon), summing to 6.4 min.", "r²SCAN single point (7 atoms, 1,904 k-points): 51 s on 4 vCPUs (Intel Xeon).", "Together these used 4.4 vCPU-hours.", "These runs were for 5 cuts of its faces together."]}}